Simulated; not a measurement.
{"formula": "LaBi2O4Se", "space_group": "P4/mmm", "property": "optical response and colour of a metal", "method": {"name": "r²SCAN", "program": "dft", "known_error": "In our tests on 21 metals, its reflectance near 633 nm missed the measured one by 4 percentage points in the median, but by 19 to 28 in copper, TiN and AuAl₂, and in an earlier test by 38 in VN."}, "notes": ["The spectrum is that of independent particles, without local fields or spin–orbit coupling. The free electrons' damping isn't calculated, but taken as 0.1 eV. The transitions between bands are smeared by 0.1 eV, and their lifetimes, which would smooth peaks and dips, are left out.", "A reflectance is a flat surface's at normal incidence, and the colour is that of its mirror reflection in daylight. They and ε are means over polarisations. The film is free-standing and has that mean ε, and the sunlight is AM1.5G. The sphere is far smaller than the wavelength, and a value for a range is a mean over photon energy. The dip is the lowest clear local minimum from 390 to 750 nm, and its place is only rough.", "These are the figures of the magnetic order that is given, and can change much with that order. The plasma energy and colour can be far off if the moments are false. r²SCAN misplaces the f levels of La, so the transitions from or to them are unreliable.", "The lowest plasmon is taken as the first energy at which ε₁ rises through zero with an ε₂ under 2, or under 5 if that zero is sharp. The strongest peak of energy loss can lie far higher.", "The remaining notes are on the crystal's structure and ground state.", "Without a U, r²SCAN can turn an insulating oxide or halide with moments into a metal.", "r²SCAN can give a metal moments that are too large, or that the real one lacks, and can choose the wrong order."], "caution": "The crystal's structure or ground state is in some doubt; see the notes after the results.", "structure": {"cell": {"a": 3.936, "c": 9.496}, "sites": [["La", "1a", 0, 0, 0], ["Bi", "2h", 0.5, 0.5, 0.2751], ["O", "4i", 0, 0.5, 0.1607], ["Se", "1b", 0, 0, 0.5]], "relaxed_in": "r²SCAN", "starting_structure": "a calculated one from the Alexandria database"}, "values": {"unscreened_plasma_energy_of_free_electrons_eV": 2.02, "least_unscreened_plasma_energy_over_polarisations_eV": 0.86, "polarisation_of_plasmon_and_onset": "across c", "lowest_plasmon_eV": 1.08, "interband_onset_eV": null, "width_of_clear_window_above_plasmon_eV": 0.02, "reflectance_percent": {"450 nm": 19, "550 nm": 17, "633 nm": 15, "650 nm": 14}, "permittivity_at_633_nm": {"ε1": 4.8, "ε2": 1.3}, "dip_in_reflectance": {"wavelength_nm": 740, "reflectance_percent": 12}, "interband_ε2": {"0.5 eV": 7.7, "0.75 eV": 7.4, "1 eV": 1.4, "1.25 eV": 2.9, "1.5 eV": 2.4, "2 eV": 1.2, "3 eV": 1.3, "5 eV": 9.1}, "colour_CIELAB": {"L*": 48, "a*": -3, "b*": -5, "C*": 6}, "sunlight_absorbed_by_an_opaque_piece_percent": 77, "daylight_through_a_10_nm_film_percent": 83, "width_of_hyperbolic_range_eV": 0.22, "absorption_of_a_small_sphere_in_water_um2_per_um3": {"400 to 700 nm": 3.9, "700 to 1350 nm": 10}, "mean_interband_ε2_from_800_to_2500_nm": 4.1}, "ground_state": {"method": "r²SCAN", "program": "dft", "energy_above_hull_meV_per_atom": 80, "magnetic_order": "ferromagnetic", "kind_of_order_is_decided_in_this_method": false}, "notes_on_the_results": {"notes": ["The free electrons' plasma energy is 2.02 eV (2.4 across c and 0.9 along c). The plasmon is given for light polarised across c, where the crystal conducts best. With the transitions between bands, the lowest plasmon lies at 1.08 eV, where that polarisation's ε₁ rises through zero and ε₂, with the free electrons' part, is 1.3. By axis, the lowest plasmons are: 1.08 eV across c and none under 8 eV (a zero at 0.25 eV is too damped) along c.", "Up to 8 eV, the mean ε₂ of the transitions between bands has local peaks of 2.9 at 1.3 eV and 9.2 at 5.1 eV. For light polarised across c, the ε₂ of the transitions between bands is already over 1 at 0.3 eV, the lowest energy that is looked at, so no onset is given. But it falls under 1 higher up. Counting only energies below 5 eV, it stays there longest from 1.99 eV, and that stretch ends at 2.19 eV. It stays under 1 from the plasmon up to 1.10 eV, which is a clear window of 0.02 eV, less than the transitions are smeared by.", "At 633 nm, depending on the polarisation, it reflects 14% across c and 17% along c, a contrast of 4 points by the unrounded values.", "Between 0.5 and 5 eV, a small sphere of it in water absorbs with its most prominent peak at 0.98 eV, where its cross-section for each volume is 48 μm² per μm³ and ε is −3.4 + 1.5i for the polarisation that absorbs most. The sphere's plasmon needs ε₁ near −3.5 and a small ε₂.", "From 0.81 eV to 1.03 eV the crystal is hyperbolic: ε₁ is negative for one polarisation and positive for another, and in both larger in size than ε₂. The loss matters least at 0.96 eV, where ε is −4.2 + 1.7i across c and 8.9 + 2.2i along c. Its lower end is set by the negative ε₁, and just beyond it ε is −8.8 + 9.3i across c. Its upper end is set by the negative ε₁, and just beyond it ε is −1.1 + 1.2i across c.", "The remaining notes are on the crystal's structure and ground state.", "The magnetic order is undecided, since the lowest states are too close to rank with confidence."]}, "run_times": {"this_property": ["r²SCAN single point with independent-particle optics (8 atoms, 648 k-points, 324-point k-mesh for the optics, 97 bands, k·p interpolation between the k-points, spin-polarised): 2.3 min on 4 vCPUs (Intel Xeon)."]}}